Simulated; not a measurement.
{"formula": "Kr", "space_group": "P6_3/mmc", "property": "electric field gradients and quadrupole couplings", "method": {"name": "r²SCAN+rVV10", "program": "dft", "known_error": "In our tests on 74 crystals, 83 quadrupole couplings of various elements lay typically 10% from the measured ones, and within 25% four times in five, though small ones can be far off."}, "notes": ["The gradients are for atoms at rest. Vzz is the tensor's principal value of largest size.", "The remaining notes are on the crystal's structure and ground state.", "In a crystal of molecules, the gap in r²SCAN+rVV10 was typically 35 to 45% narrower than by G₀W₀ in our tests."], "structure": {"cell": {"a": 3.944, "c": 6.439}, "sites": [["Kr", "2c", "1/3", "2/3", 0.25]], "relaxed_in": "r²SCAN+rVV10", "starting_structure": "a measured one from the Crystallography Open Database"}, "values": {"sites": {"Kr": {"Vzz_1e21_V_per_m2": 0.0}}}, "ground_state": {"method": "r²SCAN+rVV10", "program": "dft", "energy_above_hull_meV_per_atom": 0, "magnetic_order": "none"}, "notes_on_the_results": {"notes": ["At Kr, Vzz is under 0.005 in size, and is counted as zero."]}, "run_times": {"this_property": ["r²SCAN+rVV10 single point with electric field gradients (2 atoms, 600 k-points): 5 s on 4 vCPUs (Intel Xeon)."]}}